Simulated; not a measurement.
{"formula": "Pb3S2Cl2", "space_group": "C2/m", "property": "refractive index and optical absorption", "method": {"name": "r²SCAN with spin–orbit coupling, by independent particles, with the shift that would give HSE06's gap without the coupling, and without excitons, local fields or phonons", "program": "dft", "known_error": "In our tests it missed 15 measured gaps of compounds of Tl, Pb or Bi by 0.4 eV on average, mostly too low, and eight refractive indices were 4% too high."}, "notes": ["Each transition is smeared by 0.1 eV, which limits how well an onset is placed.", "Local fields would lower the index and the absorption most for light polarised perpendicular to its layers. In our tests on four layered semiconductors, that index less the one within the layers was 0.2 to 0.6 too high, so a large birefringence may be half the real one, and a small one many times too small or of the wrong sign.", "In our tests on five halides of Tl or Pb, HSE06's gap with the coupling was 0.4 to 1.0 eV narrower than the measured one.", "The remaining notes are on the crystal's structure and ground state.", "Without spin–orbit coupling, the gap in r²SCAN+rVV10 of a compound of Pb, Bi or Po can be far wider than the real one, as it is in PbTe and Bi₂Te₃.", "With spin–orbit coupling a gap in r²SCAN+rVV10 is usually too narrow, so it needn't be nearer the real one than the gap without."], "caution": "Some of these results are doubtful; see the notes after them.", "values": {"refractive_index_at_long_wavelengths": 2.5, "electronic_permittivity": 6.26, "refractive_index_at_589_nm": 2.86, "refractive_index_at_589_nm_by_polarisation": {"at 15° from a": 2.53, "along b": 2.74, "at 33° from c": 3.26}, "birefringence_at_long_wavelengths": 0.4, "birefringence_at_589_nm": 0.728, "abbe_number": null, "onset_of_direct_absorption_at_1_per_μm_eV": 2.12, "onset_above_band_gap_eV": 0.18, "onset_of_direct_absorption_at_10_per_μm_eV": 2.78, "direct_absorption_at_589_nm_per_μm": 0.86, "efficiency_of_an_ideal_solar_cell_0.5_μm_thick_by_direct_absorption_percent": 18.8}, "structure": {"cell": {"a": 13.223, "b": 4.172, "c": 8.412, "beta": 107.97}, "sites": [["Pb", "2a", 0, 0, 0], ["Pb", "4i", 0.2209, 0, 0.6888], ["S", "4i", 0.1486, 0, 0.3351], ["Cl", "4i", 0.3695, 0, 0.0739]], "relaxed_in": "r²SCAN+rVV10", "starting_structure": "a calculated one from the Alexandria database"}, "ground_state": {"method": "r²SCAN+rVV10", "program": "dft", "energy_above_hull_meV_per_atom": 86, "magnetic_order": "none"}, "notes_on_the_results": {"notes": ["Every transition is moved up by 0.38 eV, which without the coupling would make the least direct gap 2.28 eV, as in HSE06. The coupling narrows r²SCAN's least direct gap by 0.29 eV, to 1.61 eV, which the shift makes 1.99 eV. It narrows r²SCAN's band gap by 0.34 eV, and the same change turns the 2.28 eV in HSE06 into 1.94 eV.", "The absorption at 589 nm is rough: near that height above the edge, a sum on this k-mesh without the coupling is up to 30% off the converged absorption. The absorption that is given below without the coupling is the converged one.", "Some polarisation reaches 1 per μm at 2.06 eV, and at 2.28 eV all of them do, a spread of 0.22 eV. The first polarisation lies nearly perpendicular to the ab plane and the last along b, 90° apart.", "Up to 9 eV, the mean ε₂, smoothed by 0.1 eV, has a peak of 8.9 at 4.9 eV.", "Light of 589 nm lies above the direct gap, so the index there is the real part of a complex one, which we haven't tested and which can change fast with the wavelength. The mean index rises by 0.3038 from 656 to 486 nm, for an Abbe number of 6.1, which doesn't count, since the crystal absorbs at or near those wavelengths.", "Sunlight (AM1.5G) offers 16.0 mA/cm² above the band gap of 1.94 eV, of which a film 500 nm thick on a mirror, with no reflection at its front, absorbs 12.5 by direct transitions. With only the radiative loss of a perfect absorber with that gap, a film's efficiency would be 18.8%.", "Without the coupling, by the same functional and shift, absorption would reach 1 per μm at 2.72 eV, which is 0.44 eV above its band gap of 2.28 eV; the spread between polarisations would be 0.33 eV; the index at 589 nm would be 2.61; a film's efficiency would be 8.3%."]}, "run_times": {"this_property": ["r²SCAN single point, 2 runs (7 atoms): 8 s (60 k-points) and 19 s (200 k-points) on 4 vCPUs (Intel Xeon).", "r²SCAN single point with band energies, 2 runs (7 atoms, 60 k-points): 9 s (bands at 5 k-points) and 22 s (bands at 97 k-points) on 4 vCPUs (Intel Xeon).", "HSE06 single point with band energies (7 atoms, 60 k-points, bands at 4 k-points): 15 s on 16 vCPUs (Intel Xeon).", "r²SCAN+SOC single point with band energies (7 atoms, 60 k-points, with a search for the band edges over many further k-points): 9 s on 16 vCPUs (Intel Xeon).", "r²SCAN+SOC single point with independent-particle optics (7 atoms, 100 k-points, 2,700-point k-mesh for the optics, 146 bands): 7.8 min on 16 vCPUs (Intel Xeon).", "r²SCAN single point with independent-particle optics (7 atoms, 100 k-points, 2,700-point k-mesh for the optics, 73 bands): 45 s on 16 vCPUs (Intel Xeon).", "r²SCAN single point with independent-particle optics (7 atoms, 100 k-points, 73 bands, k·p interpolation between the k-points): 94 s on 4 vCPUs (Intel Xeon).", "Together these used 2.6 vCPU-hours."]}}